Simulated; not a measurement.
{"formula": "GaS", "space_group": "P-6m2", "property": "lattice thermal conductivity", "of": {"temperature_K": 600}, "method": {"name": "the phonons' Boltzmann equation with three-phonon, four-phonon and isotope scattering, and wave-like tunnelling between branches, on forces from r²SCAN+rVV10", "program": "The DFT code, phono3py 4.13 and FourPhonon 1.3, with our own scripts for the force constants", "known_error": "In our test of r²SCAN+rVV10 near 300 K on 14 crystals of layers or chains, and none of molecules, it was typically a factor of 1.4 from the measured value, and mostly too high."}, "notes": ["The conductivity is a mean over directions, for the perfect lattice as it is at 0 K, whether or not that survives to this temperature.", "The force constants were fitted to the forces in 108 randomly displaced supercells, with Born charges found by perturbation theory with r²SCAN.", "Across weak bonds the value is the least sure: in three layered crystals, other random supercells moved it by 11 to 24%, and the ratio of the best direction to the worst by up to 37%.", "The strongest bonds set the cubic forces' share, which says little of a loosely held atom.", "The carriers' medians are weighted by the heat that each mode carries, and that of the free path needn't be the product of the other two. These medians follow whichever modes still carry the heat, so more scattering can raise them.", "The carriers' speed along a direction is only its part that way, and the figures that name no direction are of the mean.", "Branches are counted from the lowest at each wavevector.", "The phonons' mesh has 1,445 wavevectors, and a listed mode's share of the heat is that of all its equivalent wavevectors together. The modes nearest Γ also stand for the longer waves that the mesh misses, so their shares, and those of the lowest frequencies, depend on the mesh. The four-phonon rates are sampled at random, so the lifetime and share of a mode that is scattered mostly that way can be far off.", "Tunnelling between branches is in the conductivity, and is left out of the shares of the heat and of the medians.", "The grains' walls are taken to scatter every phonon. The values by axis within one grain include tunnelling.", "An element's sites are numbered in the order in which the structure lists them.", "Wavevectors q are in the reciprocal axes of the conventional cell.", "The remaining notes are on the crystal's structure and ground state.", "The gap in r²SCAN+rVV10 is typically 20 to 30% too narrow, by our tests."], "structure": {"cell": {"a": 3.58, "c": 15.522}, "sites": [["Ga", "2g", 0, 0, 0.0785], ["Ga", "2h", "1/3", "2/3", 0.4215], ["S", "2g", 0, 0, 0.3525], ["S", "2i", "2/3", "1/3", 0.1475]], "relaxed_in": "r²SCAN+rVV10", "starting_structure": "a calculated one from the Alexandria database"}, "values": {"conductivity_W_per_m_K": 12, "conductivity_by_axis_W_per_m_K": {"a": 18, "b": 18, "c": 1.1}, "isotopically_pure_conductivity_W_per_m_K": 13, "conductivity_in_100_nm_grains_W_per_m_K": 7.3, "conductivity_by_axis_within_one_100_nm_grain_W_per_m_K": {"a": 11, "b": 11, "c": 0.64}, "frequency_below_which_heat_is_carried_in_100_nm_grains_cm-1": {"50%": 84, "90%": 140}, "percent_of_heat_by_the_lowest_three_branches_in_100_nm_grains": 31, "lattice_thermal_diffusivity_mm2_per_s": 6.5, "isochoric_heat_capacity_MJ_per_m3_K": 1.87, "heat_carriers": {"median_free_path_nm": 62, "median_speed_km_per_s": 2.6, "median_lifetime_ps": 20, "percent_of_heat_capacity_that_carries_half_the_heat": 2.7}, "heat_carriers_along_the_best_direction": {"median_speed_km_per_s": 2.2, "median_lifetime_ps": 20, "percent_of_heat_capacity_that_carries_half_the_heat": 1.8}, "heat_carriers_along_the_worst_direction": {"median_speed_km_per_s": 1.4, "median_lifetime_ps": 31, "percent_of_heat_capacity_that_carries_half_the_heat": 0.18}, "frequency_below_which_heat_is_carried_cm-1": {"50%": 70, "90%": 131}, "percent_of_heat_by_frequency_cm-1": {"0 to 40": 24, "40 to 60": 16, "60 to 80": 17, "80 to 100": 17, "100 to 120": 11, "120 to 140": 9, "140 to 160": 4, "over 160": 2}, "percent_of_heat_by_branch": {"1": 11, "2": 13, "3": 11, "4": 14, "5": 14, "6": 11, "7 to 24": 25}, "modes_that_carry_the_most_heat": [{"branch": 4, "at": "q = (1/17, 0, 1/5)", "equivalent_wavevectors": 12, "frequency_cm-1": 36, "speed_km_per_s": 5.3, "lifetime_ps": 41, "percent_of_heat": 3.2}, {"branch": 2, "at": "q = (1/17, 0, 1/5)", "equivalent_wavevectors": 12, "frequency_cm-1": 22, "speed_km_per_s": 3.1, "lifetime_ps": 100, "percent_of_heat": 2.8}, {"branch": 2, "at": "q = (1/17, 0, 0)", "equivalent_wavevectors": 6, "frequency_cm-1": 21, "speed_km_per_s": 3.2, "lifetime_ps": 160, "percent_of_heat": 2.8}, {"branch": 4, "at": "q = (1/17, 0, 0)", "equivalent_wavevectors": 6, "frequency_cm-1": 36, "speed_km_per_s": 5.5, "lifetime_ps": 47, "percent_of_heat": 2.4}, {"branch": 5, "at": "q = (1/17, 0, 2/5)", "equivalent_wavevectors": 12, "frequency_cm-1": 39, "speed_km_per_s": 4.9, "lifetime_ps": 36, "percent_of_heat": 2.0}, {"branch": 5, "at": "q = (1/17, 1/17, 1/5)", "equivalent_wavevectors": 12, "frequency_cm-1": 59, "speed_km_per_s": 4.6, "lifetime_ps": 26, "percent_of_heat": 1.2}, {"branch": 6, "at": "q = (2/17, 1/17, 1/5)", "equivalent_wavevectors": 24, "frequency_cm-1": 84, "speed_km_per_s": 3.4, "lifetime_ps": 22, "percent_of_heat": 1.1}, {"branch": 5, "at": "q = (2/17, 1/17, 1/5)", "equivalent_wavevectors": 24, "frequency_cm-1": 83, "speed_km_per_s": 3.4, "lifetime_ps": 20, "percent_of_heat": 1.1}], "heat_capacity_weighted_anharmonic_linewidth_percent_of_frequency": 1.2, "cubic_forces_at_classical_thermal_displacements_percent_of_harmonic": 23, "four_phonon_percent_of_heat_carrying_phonons_scattering": 20, "tunnelling_percent_of_conductivity": 1}, "ground_state": {"method": "r²SCAN+rVV10", "program": "dft", "energy_above_hull_meV_per_atom": 0, "magnetic_order": "none"}, "notes_on_the_results": {"notes": ["The conductivity would be 33% higher without four-phonon scattering, and 12% lower in the relaxation-time approximation.", "Our own correction for the longest sound waves, which phono3py's mesh samples poorly, gives 6% of the conductivity.", "By the fitted force constants, the lowest optical mode at Γ is 23 cm⁻¹, moving the atoms mostly perpendicular to c, with 69% of its kinetic energy on Ga (35% on Ga2 and 35% on Ga1) and 31% on S (15% on S2 and 15% on S1); and the lowest mode of the waves that double the cell, at A, is 16 cm⁻¹, moving the atoms mostly perpendicular to c, with 69% of its kinetic energy on Ga (69% on Ga2) and 31% on S (31% on S1). Under 40 cm⁻¹ the fit can be off by tens of cm⁻¹, and can hide a weak instability. A mode can be low because its atoms are heavy, so these shares needn't show which atom is held most loosely.", "A separate calculation of its harmonic spectrum, by frozen waves, found no imaginary mode at its own wavevectors."]}, "run_times": {"this_property": ["Drawing of randomly displaced supercells: 1 s on 4 vCPUs (Intel Xeon).", "r²SCAN+rVV10 single point, 78 runs: from 4 s (40 atoms, 6 k-points) to 14 s (40 atoms, 24 k-points) on 16 vCPUs (AMD EPYC), summing to 10 min.", "r²SCAN+rVV10 single point, 34 runs: from 7 s (24 atoms, 10 k-points) to 22 s (40 atoms, 5 k-points) on 4 vCPUs (AMD EPYC), summing to 7.9 min.", "r²SCAN DFPT permittivity and Born charges with their ground state (8 atoms, 128 k-points, further k-points of its own for the field's response): 19 s on 16 vCPUs (AMD EPYC).", "phono3py and FourPhonon, phonon Boltzmann transport with three-phonon scattering and randomly sampled four-phonon processes, after a fit of force constants to given forces (8 atoms, 1,445 three-phonon q-points): 3.0 min on 16 vCPUs (AMD EPYC).", "Together these used 4.1 vCPU-hours."]}}